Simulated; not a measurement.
{"formula": "KZn(CO3)F", "space_group": "P-6c2", "property": "Seebeck coefficient against doping and temperature", "of": {"carriers": "holes"}, "method": {"name": "Boltzmann equation at a constant relaxation time, on HSE06's bands with spin–orbit coupling, as our own script fitted them to its levels and r²SCAN's", "program": "The DFT code and BoltzTraP2 26.3.1", "known_error": "In our only tests with gaps over 1 eV in r²SCAN, on three oxides and TiCoSb, whose gaps reach 2.2 eV, it fell short of all 14 measured coefficients, typically by a third. Our checks add no k-points between the lines that a note describes, so a value can occasionally be off by several times what they show, above all where many bands cross near an edge, as in a supercell."}, "notes": ["Each mass is that of one parabolic band with as many holes and the same conductivity or Seebeck coefficient.", "The values without an axis are for grains of all orientations side by side.", "While one sign of carrier conducts, the coefficient depends on how the relaxation time changes with energy, and not on its length. The second set of values has scattering in proportion to the density of states, which in doped crystals missed measurements by more, nearly always falling short, and sometimes had the wrong sign.", "Doping only moves the Fermi level in the static crystal's bands, which is crude at 10²¹ per cm³. Phonon drag and polarons are left out, and whether the crystal can be so doped or so heated isn't calculated.", "The remaining notes are on the crystal's structure and ground state.", "The gap in r²SCAN is typically 20 to 30% too narrow, by our tests."], "caution": "Some of these results are doubtful; see the notes after them.", "values": {"net_doping_per_cm3": [1e+18, 1e+19, 1e+20, 1e+21], "seebeck_coefficient_microvolt_per_K": {"300 K": [750, 552, 355, 171], "600 K": [838, 640, 442, 247], "900 K": [871, 672, 474, 276]}, "seebeck_coefficient_with_scattering_by_density_of_states_microvolt_per_K": {"300 K": [697, 499, 301, 116], "600 K": [831, 632, 436, 252], "900 K": [907, 709, 511, 319]}, "seebeck_coefficient_by_axis_microvolt_per_K": {"a": {"300 K": [810, 612, 414, 221], "600 K": [892, 694, 495, 298], "900 K": [911, 712, 514, 314]}, "c": {"300 K": [736, 538, 340, 155], "600 K": [813, 615, 417, 221], "900 K": [845, 646, 448, 250]}}, "conductivity_over_relaxation_time_1e18_per_ohm_m_s": {"300 K": [0.0082, 0.082, 0.81, 7.2], "600 K": [0.0056, 0.056, 0.55, 5.2], "900 K": [0.0046, 0.046, 0.46, 4.4]}, "conductivity_over_relaxation_time_by_axis_1e18_per_ohm_m_s": {"a": {"300 K": [0.0024, 0.024, 0.25, 2.6], "600 K": [0.0026, 0.026, 0.26, 2.7], "900 K": [0.0027, 0.027, 0.27, 2.7]}, "c": {"300 K": [0.02, 0.2, 1.9, 16], "600 K": [0.011, 0.11, 1.1, 10], "900 K": [0.0083, 0.083, 0.83, 7.8]}}, "fermi_level_below_the_valence_band_top_eV": {"300 K": [-0.17, -0.11, -0.05, 0.02], "600 K": [-0.4, -0.28, -0.16, -0.03], "900 K": [-0.64, -0.46, -0.28, -0.1]}, "conductivity_mass_in_electron_masses": {"300 K": [3.4, 3.4, 3.5, 3.9], "600 K": [5.1, 5.1, 5.1, 5.4], "900 K": [6.1, 6.1, 6.2, 6.4]}, "seebeck_mass_in_electron_masses": {"300 K": [7.3, 7.3, 7.3, 7.4], "600 K": [7.2, 7.2, 7.2, 7.2], "900 K": [6.2, 6.2, 6.2, 6.0]}, "highest_power_factor_over_relaxation_time_1e10_W_per_m_K2_s": {"300 K": 21, "600 K": 32, "900 K": 34}, "doping_at_that_power_factor_per_cm3": {"300 K": 1e+21, "600 K": 1e+21, "900 K": 1e+21}, "seebeck_coefficient_at_that_power_factor_microvolt_per_K": {"300 K": 171, "600 K": 247, "900 K": 276}, "gap_of_these_bands_eV": 6.29}, "structure": {"cell": {"a": 5.003, "c": 8.368}, "sites": [["K", "2a", 0, 0, 0], ["Zn", "2d", "1/3", "2/3", 0.25], ["C", "2f", "2/3", "1/3", 0.25], ["O", "6k", 0.3971, 0.0918, 0.25], ["F", "2c", "1/3", "2/3", 0]], "relaxed_in": "r²SCAN", "starting_structure": "a measured one from the Crystallography Open Database"}, "ground_state": {"method": "r²SCAN", "program": "dft", "energy_above_hull_meV_per_atom": 0, "magnetic_order": "none"}, "notes_on_the_results": {"notes": ["The bands are r²SCAN's, corrected by a fit to HSE06's own levels at 38 k-points. Near the edges the fit misses a point that is left out of it by about 2 meV, on average.", "The bands have a gap of 6.29 eV, against a gap of 4.85 eV in r²SCAN with spin–orbit coupling.", "Within 0.3 eV of their top, the valence bands have maxima at Γ (one valley), at K (2 valleys, 0.03 eV lower) and at H (2 valleys, 0.09 eV lower). Valleys with a barrier of under 15 meV between them count as one. Where two bands cross, the interpolation can make the crossing look like a valley.", "The sums count the calculated bands' states within 1.2 eV of the band edges, with BoltzTraP2's limit on the Fermi function's argument (fd._FD_XMAX) set to 60. For the second set, our script finds the mean squared velocity at each energy in bins of 0.005 meV, on up to eight randomly shifted k-meshes.", "BoltzTraP2 interpolated the bands from 220 k-points that symmetry leaves distinct, and misses further points near the edges by about 1 meV. The crystal's lattice planes lie up to 8.4 Å apart, so each k-point near a band edge was put on a line of 20 across the zone, at right angles to those planes. As a check, the sums were repeated with lines of half as many, and with a Fourier series that is smoother from one line to the next, each time with other random shifts. That changes the given tables of Seebeck coefficients and conductivities by 2% or less, with a coefficient's size taken as at least 86 μV/K and at most 500.", "The highest power factor is sought among the dopings of 10¹⁷ to 10²¹ per cm³ that give the coefficient the carriers' own sign, and leave the Fermi level within 0.5 eV of the gap. At 300, 600 and 900 K it is still rising at one of those limits."]}, "run_times": {"this_property": ["r²SCAN+SOC single point with band energies, 4 runs (14 atoms, 75 k-points): from 10 s (bands at 8 k-points) to 56 s (bands at 62 k-points) on 16 vCPUs (Intel Xeon), summing to 92 s.", "Gaussian-process model of a hybrid's correction to the bands, 3 runs: 1 to 2 s each on 4 vCPUs (AMD EPYC), summing to 5 s.", "HSE06+SOC single point with band energies, 2 runs (14 atoms, 32 k-points, light settings): 4.6 min (bands at 12 k-points) and 6.8 min (bands at 18 k-points) on 16 vCPUs (Intel Xeon).", "r²SCAN+SOC single point with band energies, 2 runs (14 atoms, 75 k-points): 38 s (bands at 80 k-points) and 40 s (bands at 81 k-points) on 16 vCPUs (Intel Xeon).", "BoltzTraP2, band interpolation and Boltzmann transport, 3 runs (14 atoms, 22 bands): from 33 s to 55 s (both of those: 220 irreducible k-points) on 4 vCPUs (AMD EPYC), summing to 2.1 min.", "BoltzTraP2, band interpolation and search for valleys (14 atoms, 22 bands, 65 irreducible k-points): 2 s on 4 vCPUs (AMD EPYC).", "Together these used 3.9 vCPU-hours."]}}